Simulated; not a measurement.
{"material": "amorphous SiO₂/largely crystalline HfO₂ with an oxide layer of 75% B and 25% Lu", "family": "dipole layers between amorphous silica and largely crystalline hafnia", "design": {"dopant": "Lu", "codopant": "B", "share": 75}, "added_cations_1e14_per_cm2": {"B": 5.44, "Lu": 1.81}, "method": "Learned potentials made this structure. NEP89 quenched the two films, and PET-MAD relaxed them, and then, with every mass set to 25 u, melted the middle of the stack at 5000 K, held it at 3200 K for 4.5 ps, cooled it to 1400 K in 9 ps and then to 100 K, and relaxed it. r²SCAN at 500 eV (PAW, Γ point, dipole correction) then relaxed it for up to 12 steps, towards 0.12 eV/Å. Atoms tagged 0 stayed where the potentials put them, and those tagged 2 moved as one body. The undoped stacks' and crystalline oxides' values were calculated beforehand in the DFT code, with the same PAW files. A threshold shift is the vacuum step of a blank, which is the same stack with a layer of HfO₂, less this stack's.", "check_against_measurements": "This method missed its check: for six elements, differences between mean shifts were 0.32 V off, where 0.25 was allowed and predicting no change gives 0.44. That supports a large change's direction, and not its size. The other quantities are unchecked. No measured shift was compared for B. No measured shift was compared for Lu.", "limits": "There is no silicon channel, gate metal or fixed charge, and the layer was put at the interface by hand. The potentials have no explicit long-range electrostatics. PET-MAD's energies favour large dipoles more than r²SCAN's do, so it probably exaggerates differences between layers. The slab's free faces can set its gap. The melt's height is fixed by an assumed volume for each oxide, which the added thickness mostly repeats.", "note": "This is one small glass. Its step scatters from glass to glass by 0.6 to 1.2 V, depending on the layer, so only the mean of many is a prediction. A state's shares are as the DFT code divides it among the atoms, and another division would give other shares.", "zero_of_the_shifts": "The blank only adds HfO₂ to HfO₂, which should shift nothing, yet its vacuum step lies 0.26 ± 0.05 V from that of the stack with no layer, for an unknown cause. So the zero of these shifts is unsure by about that much, and those from the blank were mostly more negative than the measured ones. This layer's mean shift is negative from the blank and positive from the stack with no layer, so the calculation doesn't show which way it moves a threshold.", "threshold_shift_of_all_cells_V": {"mean": -0.133, "standard_error": 0.079, "cells": 128, "mean_from_the_stack_with_no_layer": 0.132}, "r2SCAN": {"vacuum_step_hafnia_less_silica_eV": 0.271, "slab_gap_eV": 2.104, "highest_filled_state_shares": {"O": 0.94, "Si": 0.01, "Hf": 0.02, "B": 0.02, "Lu": 0.01}, "lowest_empty_state_shares": {"O": 0.47, "Si": 0.52, "Hf": 0.0, "B": 0.0, "Lu": 0.0}, "threshold_shift_V": -1.038, "largest_force_left_eV_per_angstrom": 0.094, "dopants": {"B": {"effective_coordination_number": 2.92, "oxygen_bond_angstrom": 1.367, "share_of_its_oxygens_on_Si": 0.41, "share_of_its_oxygens_on_Hf": 0.53}, "Lu": {"effective_coordination_number": 4.44, "oxygen_bond_angstrom": 2.164, "share_of_its_oxygens_on_Si": 0.62, "share_of_its_oxygens_on_Hf": 0.38}}, "Si_O_Si_bridges": 39, "oxygens_on_one_Si": 17, "O_O_bonds": 0}, "structure_from_the_learned_potentials": {"cell_angstrom": [10.5, 10.5, 29.0], "elements": "O Si Si O O Si Si O O Si O O O O O O Si Si O O O O O Si O O O O O Si O O Si Si Si O O O O O Si O Si O O Si O Si O O O O O O Si Si Si O Si O Si O O O O O Si Si Si O O O O O Hf O O O O O Hf O Hf O Hf O O O O Hf O O O O O Hf O Hf Hf O Hf O O Hf Hf O O O O Hf O O Hf O O Hf Hf O Hf Hf O Hf Hf O O O Hf O O O O Hf O Hf O O Hf Hf O O O O O O B Lu B B O O O O O O O B O B B O O O O Lu", "tags": "10001001011011011111001100001111101001110010110010011001110010110010011122221221212122121122222112222121121211221221121211111121211221122211111111111111111111111111", "positions_angstrom": [[7.734, 3.931, 14.19], [0.858, 0.258, 6.708], [0.683, 7.931, 6.36], [0.767, 7.976, 7.99], [4.357, 2.854, 12.21], [5.648, 7.048, 6.614], [1.409, 3.101, 6.773], [2.513, 3.11, 15.116], [6.904, 7.275, 5.562], [0.412, 0.454, 11.469], [9.48, 0.176, 12.142], [8.52, 2.298, 8.235], [2.284, 3.0, 10.82], [4.728, 10.078, 11.381], [2.857, 6.079, 8.079], [0.594, 9.408, 10.575], [2.776, 2.031, 16.313], [3.903, 3.114, 10.715], [0.184, 4.326, 9.837], [9.405, 5.811, 11.698], [10.346, 3.455, 6.514], [1.143, 9.414, 5.826], [8.882, 1.781, 14.133], [8.874, 0.189, 13.67], [4.306, 6.373, 5.958], [8.108, 4.556, 7.014], [7.948, 8.412, 7.647], [8.141, 2.042, 5.762], [7.264, 10.288, 13.674], [7.71, 2.652, 9.662], [0.525, 4.521, 12.91], [2.132, 6.328, 10.699], [4.482, 8.406, 11.565], [8.178, 8.204, 6.026], [5.519, 0.559, 10.29], [1.36, 10.481, 8.23], [1.685, 6.778, 5.832], [0.238, 1.568, 10.274], [6.1, 9.715, 9.505], [2.975, 5.925, 13.3], [8.206, 0.493, 6.316], [6.148, 6.028, 7.762], [6.094, 7.511, 14.175], [6.993, 0.261, 7.41], [5.241, 8.449, 15.248], [2.223, 6.875, 12.285], [1.627, 2.932, 8.36], [8.802, 3.104, 6.839], [0.623, 6.926, 12.839], [5.395, 8.51, 7.344], [6.852, 3.969, 9.265], [8.606, 3.378, 10.81], [2.95, 8.334, 12.144], [9.749, 0.4, 6.83], [2.838, 5.842, 6.486], [1.025, 2.946, 9.856], [9.27, 4.831, 10.442], [4.393, 7.378, 10.194], [6.639, 9.308, 8.079], [1.596, 1.596, 6.14], [6.646, 4.716, 15.15], [2.412, 4.269, 6.2], [5.546, 7.862, 12.642], [6.936, 1.414, 10.355], [9.667, 7.594, 5.836], [8.064, 9.692, 5.321], [3.422, 6.075, 9.709], [0.899, 9.18, 9.081], [7.376, 5.182, 8.331], [8.526, 5.786, 9.312], [7.546, 5.162, 16.394], [4.11, 4.608, 9.989], [4.607, 6.554, 21.868], [4.277, 8.303, 23.679], [3.128, 10.054, 23.253], [7.086, 4.804, 23.632], [9.845, 3.179, 17.155], [9.53, 8.307, 23.676], [7.128, 10.057, 21.673], [6.601, 2.043, 13.518], [0.465, 1.304, 22.146], [0.681, 10.14, 17.989], [5.721, 4.803, 22.154], [5.828, 4.808, 19.984], [3.131, 3.054, 23.25], [1.834, 4.809, 23.629], [1.648, 0.676, 12.41], [7.134, 6.548, 21.671], [6.464, 2.765, 17.64], [6.979, 10.033, 19.383], [4.604, 3.054, 21.86], [4.603, 10.057, 21.868], [9.856, 6.558, 21.863], [1.832, 1.304, 23.619], [9.529, 4.809, 23.679], [9.814, 8.68, 18.319], [3.11, 8.344, 19.889], [8.384, 6.554, 23.256], [5.72, 1.306, 22.158], [9.527, 1.3, 23.674], [8.383, 3.055, 23.261], [5.838, 9.714, 17.758], [1.879, 3.058, 21.666], [10.102, 1.492, 18.222], [2.338, 2.811, 19.609], [7.135, 3.055, 21.675], [1.254, 7.395, 15.659], [9.855, 3.058, 21.871], [8.666, 10.432, 18.251], [4.573, 10.113, 16.14], [9.849, 10.054, 21.858], [7.088, 8.304, 23.625], [9.334, 5.054, 17.11], [1.879, 10.051, 21.666], [1.884, 6.554, 21.666], [7.144, 3.062, 19.474], [7.17, 6.577, 19.494], [4.274, 1.309, 23.678], [2.191, 10.076, 19.43], [3.131, 6.553, 23.254], [0.476, 6.628, 17.864], [4.487, 7.978, 18.44], [1.863, 6.582, 19.536], [3.347, 9.554, 17.636], [1.838, 2.237, 17.628], [5.015, 0.5, 14.216], [0.47, 4.808, 22.152], [8.999, 7.75, 16.775], [1.836, 8.306, 23.623], [8.818, 2.195, 19.501], [8.325, 5.018, 19.029], [8.383, 10.053, 23.255], [7.085, 1.308, 23.634], [9.572, 7.634, 14.935], [5.815, 8.364, 20.043], [4.276, 4.8, 23.673], [0.469, 8.308, 22.148], [5.717, 8.305, 22.154], [3.971, 3.759, 18.935], [0.748, 1.379, 19.941], [3.323, 1.126, 19.809], [6.207, 1.296, 20.014], [8.296, 8.251, 19.55], [0.589, 8.264, 19.95], [0.004, 5.66, 12.499], [1.612, 5.058, 14.608], [1.51, 7.054, 16.912], [7.788, 2.604, 13.921], [10.071, 5.592, 15.32], [9.699, 9.636, 14.545], [5.998, 6.767, 17.986], [3.89, 6.051, 19.472], [5.482, 3.662, 15.664], [2.771, 0.61, 15.513], [2.719, 6.96, 17.547], [6.288, 0.743, 13.772], [4.484, 1.763, 9.848], [4.529, 4.878, 19.394], [5.48, 2.826, 16.735], [5.819, 5.924, 14.474], [4.408, 1.899, 16.788], [1.199, 4.712, 19.914], [7.727, 7.588, 14.22], [3.215, 1.603, 13.455]]}, "structure_after_r2SCAN": {"cell_angstrom": [10.5, 10.5, 29.0], "elements": "O Si Si O O Si Si O O Si O O O O O O Si Si O O O O O Si O O O O O Si O O Si Si Si O O O O O Si O Si O O Si O Si O O O O O O Si Si Si O Si O Si O O O O O Si Si Si O O O O O Hf O O O O O Hf O Hf O Hf O O O O Hf O O O O O Hf O Hf Hf O Hf O O Hf Hf O O O O Hf O O Hf O O Hf Hf O Hf Hf O Hf Hf O O O Hf O O O O Hf O Hf O O Hf Hf O O O O O O B Lu B B O O O O O O O B O B B O O O O Lu", "tags": "10001001011011011111001100001111101001110010110010011001110010110010011122221221212122121122222112222121121211221221121211111121211221122211111111111111111111111111", "positions_angstrom": [[8.014, 4.044, 13.962], [0.858, 0.258, 6.708], [0.683, 7.931, 6.36], [0.767, 7.976, 7.99], [4.579, 2.835, 12.018], [5.648, 7.048, 6.614], [1.409, 3.101, 6.773], [2.795, 3.125, 14.876], [6.904, 7.275, 5.562], [0.496, 0.482, 11.431], [9.569, 0.245, 12.113], [8.52, 2.298, 8.235], [2.396, 3.048, 10.781], [4.716, 10.176, 11.31], [2.857, 6.079, 8.079], [0.614, 9.433, 10.569], [3.096, 2.084, 16.098], [4.012, 3.15, 10.578], [0.235, 4.367, 9.826], [9.481, 5.86, 11.666], [10.346, 3.455, 6.514], [1.143, 9.414, 5.826], [9.167, 1.908, 14.084], [9.13, 0.298, 13.694], [4.306, 6.373, 5.958], [8.108, 4.556, 7.014], [7.948, 8.412, 7.647], [8.141, 2.042, 5.762], [7.532, 10.408, 13.804], [7.74, 2.679, 9.672], [0.711, 4.584, 12.731], [2.203, 6.408, 10.639], [4.589, 8.479, 11.474], [8.178, 8.204, 6.026], [5.544, 0.622, 10.229], [1.36, 10.481, 8.23], [1.685, 6.778, 5.832], [0.306, 1.622, 10.27], [6.132, 9.735, 9.506], [3.128, 5.964, 13.176], [8.206, 0.493, 6.316], [6.148, 6.028, 7.762], [6.4, 7.62, 13.956], [6.993, 0.261, 7.41], [5.545, 8.524, 15.037], [2.34, 6.938, 12.22], [1.627, 2.932, 8.36], [8.802, 3.104, 6.839], [0.738, 7.0, 12.735], [5.395, 8.51, 7.344], [6.852, 3.969, 9.265], [8.653, 3.413, 10.794], [3.086, 8.384, 12.111], [9.749, 0.4, 6.83], [2.838, 5.842, 6.486], [1.09, 2.996, 9.872], [9.317, 4.866, 10.427], [4.46, 7.436, 10.112], [6.639, 9.308, 8.079], [1.596, 1.596, 6.14], [6.944, 4.831, 14.938], [2.412, 4.269, 6.2], [5.774, 7.993, 12.444], [6.966, 1.438, 10.343], [9.667, 7.594, 5.836], [8.064, 9.692, 5.321], [3.484, 6.127, 9.664], [0.899, 9.18, 9.081], [7.376, 5.182, 8.331], [8.536, 5.787, 9.294], [7.848, 5.265, 16.174], [4.181, 4.663, 9.9], [4.956, 6.635, 21.609], [4.626, 8.384, 23.42], [3.477, 10.135, 22.994], [7.435, 4.885, 23.374], [10.218, 3.302, 16.904], [9.879, 8.388, 23.417], [7.477, 10.138, 21.414], [6.934, 2.13, 13.264], [0.814, 1.385, 21.888], [1.027, 10.229, 17.744], [6.07, 4.884, 21.896], [6.172, 4.891, 19.713], [3.48, 3.134, 22.992], [2.182, 4.89, 23.37], [1.773, 0.662, 12.311], [7.483, 6.629, 21.412], [6.813, 2.82, 17.367], [7.327, 10.104, 19.134], [4.953, 3.135, 21.601], [4.952, 10.138, 21.61], [10.204, 6.638, 21.604], [2.181, 1.385, 23.36], [9.878, 4.89, 23.42], [10.154, 8.773, 18.078], [3.453, 8.414, 19.642], [8.733, 6.635, 22.997], [6.068, 1.387, 21.899], [9.876, 1.381, 23.416], [8.732, 3.136, 23.002], [6.198, 9.811, 17.502], [2.228, 3.139, 21.408], [10.449, 1.592, 17.974], [2.705, 2.894, 19.374], [7.484, 3.136, 21.416], [1.536, 7.519, 15.422], [10.204, 3.139, 21.612], [9.016, 10.532, 18.026], [4.92, 10.195, 15.938], [10.198, 10.135, 21.599], [7.437, 8.385, 23.366], [9.633, 5.149, 16.918], [2.228, 10.132, 21.407], [2.232, 6.635, 21.408], [7.459, 3.127, 19.223], [7.506, 6.68, 19.251], [4.622, 1.39, 23.42], [2.533, 10.152, 19.193], [3.48, 6.634, 22.995], [0.811, 6.698, 17.613], [4.818, 8.037, 18.184], [2.207, 6.658, 19.282], [3.693, 9.632, 17.407], [2.168, 2.327, 17.399], [5.287, 0.639, 14.021], [0.819, 4.889, 21.893], [9.297, 7.812, 16.57], [2.185, 8.387, 23.364], [9.164, 2.338, 19.222], [8.678, 5.138, 18.792], [8.731, 10.134, 22.996], [7.434, 1.389, 23.375], [9.872, 7.731, 14.733], [6.154, 8.441, 19.779], [4.624, 4.881, 23.415], [0.818, 8.389, 21.889], [6.066, 8.386, 21.896], [4.327, 3.838, 18.649], [1.091, 1.473, 19.685], [3.671, 1.204, 19.555], [6.559, 1.37, 19.754], [8.645, 8.345, 19.305], [0.935, 8.346, 19.689], [0.127, 5.721, 12.404], [1.806, 5.03, 14.471], [1.827, 7.153, 16.664], [8.086, 2.712, 13.747], [10.333, 5.696, 15.102], [10.029, 9.773, 14.513], [6.341, 6.843, 17.736], [4.232, 6.129, 19.198], [5.774, 3.79, 15.452], [3.071, 0.657, 15.32], [3.049, 7.044, 17.269], [6.576, 0.876, 13.659], [4.536, 1.8, 9.662], [4.879, 4.959, 19.117], [5.8, 2.919, 16.497], [6.138, 6.028, 14.215], [4.726, 1.991, 16.547], [1.563, 4.79, 19.649], [8.029, 7.725, 13.959], [3.414, 1.576, 13.266]]}, "run_times": ["melt and quench of 2 cells with the learned potential PET-MAD, 64 runs (164 atoms): 1,990 to 3,538 s each on 4 vCPUs (AMD EPYC, Intel Xeon).", "r²SCAN relaxation, 128 runs (164 atoms): 103 to 1,039 s each on 16 vCPUs (AMD EPYC, Intel Xeon).", "HSE06 single point, 4 runs (164 atoms): 439 to 869 s each on 16 vCPUs (AMD EPYC, Intel Xeon)."]}